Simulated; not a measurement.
{"formula": "Ba4Hf3S10", "space_group": "I4/mmm", "property": "lattice thermal conductivity", "of": {"temperature_K": 300}, "method": {"name": "harmonic phonons by finite displacements in r²SCAN+rVV10", "program": "Our DFT code for the forces and phonopy 4.13 for the interpolation, with our own scripts for the force constants and sums", "known_error": "In our tests of r²SCAN, 11 of 136 crystals with a measured structure had an imaginary mode, and in 7 crystals whose lowest mode was at 20i to 73i cm⁻¹, VASP's lay within 9 cm⁻¹ of it."}, "notes": ["Wavevectors q are in the reciprocal axes of the conventional cell.", "The values leave out spin–orbit coupling."], "caution": "The crystal's structure or ground state is in some doubt; see the notes after the results.", "values": {"conductivity_W_per_m_K": null}, "structure": {"cell": {"a": 4.962, "c": 35.46}, "sites": [["Ba", "4e", 0, 0, 0.2999], ["Ba", "4e", 0, 0, 0.4322], ["Hf", "2a", 0, 0, 0], ["Hf", "4e", 0, 0, 0.1425], ["S", "4c", 0, 0.5, 0], ["S", "4e", 0, 0, 0.0703], ["S", "4e", 0, 0, 0.2125], ["S", "8g", 0, 0.5, 0.1389]], "relaxed_in": "r²SCAN+rVV10", "starting_structure": "a calculated one from the Materials Project"}, "ground_state": {"method": "r²SCAN+rVV10", "program": "our DFT code", "energy_above_hull_meV_per_atom": 10, "magnetic_order": "none"}, "notes_on_the_results": {"notes": ["No conductivity was calculated, since the Boltzmann equation needs every phonon to be real.", "There are imaginary modes at 2 of the 4 wavevectors that were calculated. The lowest calculated mode is 82i cm⁻¹ at q = (1/2, 1/2, 0). It has 100% of its kinetic energy on S, and moves the atoms mostly perpendicular to c. S moves furthest. So the crystal would distort at 0 K, unless zero-point motion prevents it. Heat can make such a structure stable, which harmonic phonons can't show.", "The remaining notes are on the crystal's structure and ground state.", "At its size, the gap in r²SCAN+rVV10 is typically 20 to 40% too narrow, by our tests, and can be under half the real one."]}, "run_times": {"this_property": ["Our DFT code, r²SCAN+rVV10 single point, 52 runs: from 18 s (17 atoms, 200 k-points) to 1.8 min (34 atoms, 100 k-points) on 16 vCPUs (AMD EPYC), summing to 65 min.", "Our DFT code, r²SCAN DFPT permittivity and Born charges with their ground state (17 atoms, 49 k-points, 200-point k-mesh for the density and further k-points of its own for the field's response): 68 s on 16 vCPUs (AMD EPYC).", "phonopy, phonon spectrum and thermal properties from given force constants (17 atoms): 7 s on 4 vCPUs (Intel Xeon).", "phonopy, phonon density of states from given force constants (17 atoms): 3 s on 4 vCPUs (Intel Xeon).", "Together these used 18 vCPU-hours."]}}